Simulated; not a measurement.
{"formula": "YHfB4", "space_group": "P6/mmm", "property": "optical response and colour of a metal", "method": {"name": "r²SCAN", "program": "dft", "known_error": "In our tests on 21 metals, its reflectance near 633 nm missed the measured one by 4 percentage points in the median, but by 19 to 28 in copper, TiN and AuAl₂, and in an earlier test by 38 in VN."}, "notes": ["The spectrum is that of independent particles, without local fields or spin–orbit coupling. The free electrons' damping isn't calculated, but taken as 0.1 eV. The transitions between bands are smeared by 0.1 eV, and their lifetimes, which would smooth peaks and dips, are left out.", "A reflectance is a flat surface's at normal incidence, and the colour is that of its mirror reflection in daylight. They and ε are means over polarisations. The film is free-standing and has that mean ε, and the sunlight is AM1.5G. The sphere is far smaller than the wavelength, and a value for a range is a mean over photon energy.", "The lowest plasmon is taken as the first energy at which ε₁ rises through zero with an ε₂ under 2, or under 5 if that zero is sharp. The strongest peak of energy loss can lie far higher. Over 8 eV ε₁ often grazes zero, so the plasmon can be many eV wide, and another zero could have counted. Its energy hasn't been tested against measurement."], "structure": {"cell": {"a": 3.2, "c": 7.385}, "sites": [["Y", "1a", 0, 0, 0], ["Hf", "1b", 0, 0, 0.5], ["B", "4h", "1/3", "2/3", 0.2684]], "relaxed_in": "r²SCAN", "starting_structure": "a calculated one from the Open Quantum Materials Database"}, "values": {"unscreened_plasma_energy_of_free_electrons_eV": 5.52, "least_unscreened_plasma_energy_over_polarisations_eV": 5.03, "polarisation_of_plasmon_and_onset": "across c", "lowest_plasmon_eV": 19.88, "interband_onset_eV": null, "reflectance_percent": {"450 nm": 46, "550 nm": 40, "633 nm": 36, "650 nm": 34}, "permittivity_at_633_nm": {"ε1": 10, "ε2": 8.9}, "interband_ε2": {"0.5 eV": 17, "0.75 eV": 5.8, "1 eV": 2.0, "1.25 eV": 2.3, "1.5 eV": 4.0, "2 eV": 9.0, "3 eV": 14, "5 eV": 8.8}, "colour_CIELAB": {"L*": 69, "a*": -2, "b*": -6, "C*": 7}, "sunlight_absorbed_by_an_opaque_piece_percent": 51, "daylight_through_a_10_nm_film_percent": 34, "width_of_hyperbolic_range_eV": 0.0, "absorption_of_a_small_sphere_in_water_um2_per_um3": {"400 to 700 nm": 11, "700 to 1350 nm": 13}, "mean_interband_ε2_from_800_to_2500_nm": 5.2}, "ground_state": {"method": "r²SCAN", "program": "dft", "energy_above_hull_meV_per_atom": 0, "magnetic_order": "none"}, "notes_on_the_results": {"notes": ["The free electrons' plasma energy is 5.52 eV (5.7 across c and 5.0 along c). The plasmon is given for light polarised across c, where the crystal conducts best. That polarisation's ε₁ first rises through zero at 1.42 eV, but with an ε₂ of 4.1 that is too damped to count as a plasmon. With such a loss a zero counts only if its width is under a fifth of its energy, and this one's width is 0.29 eV, which depends on the assumed damping. The lowest zero that is sharp, or has little loss, is the plasmon at 19.88 eV.", "Up to 8 eV, the mean ε₂ of the transitions between bands has local peaks of 16 at 2.6 eV and 10 at 5.2 eV. For light polarised across c, the ε₂ of the transitions between bands is already over 1 at 0.3 eV, the lowest energy that is looked at, so no onset is given. A clear window, in which it stays under 1 just above the plasmon, is looked for only where the plasmon lies under 5 eV.", "At 633 nm, depending on the polarisation, it reflects 37% across c and 33% along c, a contrast of 4 points.", "Between 0.5 and 5 eV, a small sphere of it in water absorbs with its most prominent peak at 1.30 eV, where its cross-section for each volume is 32 μm² per μm³ and ε is −3.9 + 3.7i for the polarisation that absorbs most. The sphere's plasmon needs ε₁ near −3.5 and a small ε₂.", "From 3.66 eV to 4.52 eV, ε₁ is negative for one polarisation and positive for another, and that is the widest of several such stretches. But to count as hyperbolic it has to be larger in size than ε₂ in both, and no such range is 0.05 eV wide. Within that stretch it comes nearest at 3.80 eV, where ε is 2.1 + 9.5i across c and −2.9 + 14i along c."]}, "run_times": {"this_property": ["r²SCAN single point with independent-particle optics (6 atoms, 1,176 k-points, 33 empty bands, k·p interpolation between the k-points): 7.7 min on 4 vCPUs (AMD EPYC)."]}}